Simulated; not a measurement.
{"formula": "CaZn3(CO3)4", "space_group": "R32", "property": "Seebeck coefficient against doping and temperature", "of": {"carriers": "electrons"}, "method": {"name": "Boltzmann equation at a constant relaxation time, on r²SCAN's bands with spin–orbit coupling", "program": "The DFT code and BoltzTraP2 26.3.1", "known_error": "In our only tests with gaps over 1 eV in r²SCAN, on three oxides and TiCoSb, whose gaps reach 2.2 eV, it fell short of all 14 measured coefficients, typically by a third."}, "notes": ["BoltzTraP2 interpolated the bands from 103 k-points that symmetry leaves distinct, and misses further points near the edges by about 1 meV.", "Each mass is that of one parabolic band with as many electrons and the same conductivity or Seebeck coefficient.", "The values without an axis are for grains of all orientations side by side.", "While one sign of carrier conducts, the coefficient depends on how the relaxation time changes with energy, and not on its length. The second set of values has scattering in proportion to the density of states, which in doped crystals missed measurements by more, nearly always falling short, and sometimes had the wrong sign.", "The highest power factor is sought among the dopings of 10¹⁷ to 10²¹ per cm³ that give the coefficient the carriers' own sign, and leave the Fermi level within 0.5 eV of the gap.", "Doping only moves the Fermi level in the static crystal's bands, which is crude at 10²¹ per cm³. Phonon drag and polarons are left out, and whether the crystal can be so doped or so heated isn't calculated.", "The remaining notes are on the crystal's structure and ground state.", "The gap in r²SCAN is typically 20 to 30% too narrow, by our tests."], "structure": {"cell": {"a": 9.53, "c": 7.807}, "sites": [["Ca", "3a", 0, 0, 0], ["Zn", "9d", 0.5379, 0, 0], ["C", "3b", 0, 0, 0.5], ["C", "9e", 0.4581, 0, 0.5], ["O", "9e", 0.5932, 0, 0.5], ["O", "9e", 0.8651, 0, 0.5], ["O", "18f", 0.0076, 0.2054, 0.1807]], "relaxed_in": "r²SCAN", "starting_structure": "a calculated one from the Alexandria database"}, "values": {"net_doping_per_cm3": [1e+18, 1e+19, 1e+20, 1e+21], "seebeck_coefficient_microvolt_per_K": {"300 K": [-560, -363, -178, -53], "600 K": [-654, -456, -262, -100], "900 K": [-707, -509, -313, -134]}, "seebeck_coefficient_with_scattering_by_density_of_states_microvolt_per_K": {"300 K": [-504, -309, -132, -16], "600 K": [-594, -396, -204, -43], "900 K": [-645, -447, -251, -75]}, "seebeck_coefficient_by_axis_microvolt_per_K": {"a": {"300 K": [-561, -364, -178, -54], "600 K": [-655, -458, -264, -102], "900 K": [-710, -511, -315, -136]}, "c": {"300 K": [-557, -360, -175, -46], "600 K": [-646, -448, -254, -88], "900 K": [-696, -498, -302, -121]}}, "conductivity_over_relaxation_time_1e18_per_ohm_m_s": {"300 K": [0.027, 0.27, 2.7, 22], "600 K": [0.025, 0.25, 2.4, 20], "900 K": [0.021, 0.21, 2.1, 18]}, "conductivity_over_relaxation_time_by_axis_1e18_per_ohm_m_s": {"a": {"300 K": [0.033, 0.33, 3.2, 28], "600 K": [0.03, 0.3, 3.0, 25], "900 K": [0.027, 0.26, 2.6, 22]}, "c": {"300 K": [0.016, 0.15, 1.5, 12], "600 K": [0.014, 0.14, 1.3, 10], "900 K": [0.011, 0.11, 1.1, 8.8]}}, "fermi_level_above_the_conduction_band_bottom_eV": {"300 K": [-0.1, -0.04, 0.03, 0.19], "600 K": [-0.27, -0.15, -0.02, 0.17], "900 K": [-0.45, -0.27, -0.09, 0.14]}, "conductivity_mass_in_electron_masses": {"300 K": [1.0, 1.0, 1.1, 1.3], "600 K": [1.1, 1.1, 1.2, 1.4], "900 K": [1.3, 1.3, 1.3, 1.6]}, "seebeck_mass_in_electron_masses": {"300 K": [1.7, 1.7, 1.7, 1.8], "600 K": [1.7, 1.7, 1.7, 1.8], "900 K": [1.7, 1.7, 1.7, 1.7]}, "highest_power_factor_over_relaxation_time_1e10_W_per_m_K2_s": {"300 K": 8.8, "600 K": 22, "900 K": 33}, "doping_at_that_power_factor_per_cm3": {"300 K": 2e+20, "600 K": 5e+20, "900 K": 6e+20}, "seebeck_coefficient_at_that_power_factor_microvolt_per_K": {"300 K": -138, "600 K": -147, "900 K": -166}, "gap_of_these_bands_eV": 4.61}, "ground_state": {"method": "r²SCAN", "program": "dft", "energy_above_hull_meV_per_atom": 16, "magnetic_order": "none"}, "notes_on_the_results": {"notes": ["The bands have a gap of 4.61 eV, against a gap of 4.61 eV without spin–orbit coupling.", "Within 0.3 eV of their bottom, the conduction bands have minima at a point near k = (0, 0, 0.71) (2 valleys). Here k is in the reciprocal axes of the conventional cell. Valleys with a barrier of under 15 meV between them count as one."]}, "run_times": {"this_property": ["r²SCAN+SOC single point with band energies, 2 runs (20 atoms, 54 k-points): 16 s (bands at 29 k-points) and 80 s (bands at 110 k-points) on 16 vCPUs.", "BoltzTraP2, band interpolation and Boltzmann transport (20 atoms, 18 bands, 103 irreducible k-points): 5 s on 4 vCPUs (AMD EPYC).", "BoltzTraP2, band interpolation and search for valleys (20 atoms, 18 bands, 103 irreducible k-points): 2 s on 4 vCPUs (AMD EPYC).", "Together these used 26 vCPU-minutes."]}}